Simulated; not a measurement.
{"formula": "RbNaSO4", "space_group": "P2_1/m", "property": "orbital make-up of the electronic states", "method": {"name": "r²SCAN, with Löwdin's projections of the states", "program": "our DFT code", "known_error": "In our tests on 61 crystals, our DFT code and VASP agreed within 0.05 eV on a centre and 1 point on a share nine times in ten, but another choice of orbitals often changes a share by 10 to 60% of itself, and typically moves a centre by 0.1 eV, or by 0.3 for an early metal's d and 0.7 for a metal's p."}, "notes": ["Our DFT code projects the states on free atoms' orbitals, made orthogonal by Löwdin's method, and our own script averages over energy, so counts and shares are approximate.", "A shell's centre is the mean energy of the middle 80% of its filled states, over all its element's atoms, and its marks are the means around their 10% and 90% points. Its count includes its share of the bonds, so a formally empty shell has one too.", "What a shell has below the lowest energy that is counted, as in the 2s bands of N, O and F, is left out, so its count can be short.", "Energies are from the valence-band top, and states are counted down to −12 eV, or −17 for Rb 4p. A shell may have gaps between its marks, so its centre is a mean and needn't be a level. Weight in a distant band can pull a mark far out, and the centre too.", "The shares of the highest filled and the lowest empty state are means over any states that are degenerate with them. Those within 0.3 eV can differ, since a flatter band nearby can outweigh that state.", "These states are calculated without spin–orbit coupling, which would split Rb 4p.", "The remaining notes are on the crystal's structure and ground state.", "The gap in r²SCAN is typically 20 to 30% too narrow, by our tests."], "caution": "Some of these results are doubtful; see the notes after them.", "structure": {"cell": {"a": 4.996, "b": 5.53, "c": 7.712, "beta": 100.57}, "sites": [["Rb", "2e", 0.1912, 0.25, 0.1229], ["Na", "2e", 0.7864, 0.25, 0.4644], ["S", "2e", 0.3769, 0.25, 0.7063], ["O", "2e", 0.2816, 0.25, 0.51], ["O", "2e", 0.6782, 0.25, 0.7451], ["O", "4f", 0.2726, 0.029, 0.7797]], "relaxed_in": "r²SCAN", "starting_structure": "a calculated one from the Alexandria database"}, "values": {"filled_shells": {"Rb 4p": {"electrons_per_atom": 6.0, "centre_eV": -8.49, "lower_mark_eV": -9.0, "upper_mark_eV": -7.8}, "S 3p": {"electrons_per_atom": 1.2, "centre_eV": -5.76, "lower_mark_eV": -6.0, "upper_mark_eV": -4.6}, "O 2p": {"electrons_per_atom": 5.0, "centre_eV": -2.52, "lower_mark_eV": -6.2, "upper_mark_eV": -0.3}}, "shares_within_0.3_eV_of_the_valence_band_top_percent": {"O 2p": 99, "the rest": 1}, "shares_within_0.3_eV_of_the_conduction_band_bottom_percent": {"O 2p": 3, "the rest": 97}, "shares_of_the_highest_filled_state_percent": {"O 2p": 99, "the rest": 1}, "shares_of_the_lowest_empty_state_percent": {"O 2p": 1, "the rest": 99}}, "ground_state": {"method": "r²SCAN", "program": "our DFT code", "energy_above_hull_meV_per_atom": 13, "magnetic_order": "none"}, "notes_on_the_results": {"notes": ["The highest energy at which Rb 4p holds most of the states is −7.86 eV, with no empty range between that and the next filled states.", "The rest of the states lies in shells that aren't named, such as most elements' outer s, or in no orbital, as between the atoms. At the conduction-band bottom it is so large that the named shells are a poor description. Most metals' empty p shells aren't projected on, so their neighbours' counts and shares take in part of that weight."]}, "run_times": {"this_property": ["Our DFT code, r²SCAN single point with density of states (14 atoms, 100 k-points, 880-point k-mesh for the density of states): 34 s on 16 vCPUs (Intel Xeon)."]}}